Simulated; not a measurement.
{"material": "amorphous Sb₃₁As₁₃Se₅₆", "nominal_atomic_percent": {"As": 13.0, "Sb": 31.0, "Se": 56.0}, "how_its_cells_were_made": "A learned potential (a NEP) cooled 6 melts of about 100 atoms (starting temperature 1200 K) at 0.7 K/ps, under 0.3 GPa, and another, PET-MAD, annealed them. VASP, in r²SCAN+rVV10 without spin, then relaxed each glass's atoms and volume at 0 K. The melts were cooled under a load, which was chosen to bring six trial glasses near their measured densities. So fast a quench leaves more disorder than a real glass has, and the composition may really crystallise or unmix.", "cell": "Number 6 of 6. One cell's values scatter about the glass's.", "atoms_in_the_cell": {"As": 13, "Sb": 31, "Se": 56}, "structure": {"method": "A learned potential's quench, last relaxed in r²SCAN+rVV10 by our DFT code.", "cubic_cell_side_angstrom": 14.477, "positions_angstrom": {"As": [[8.27, 13.13, 4.95], [7.22, 0.68, 5.84], [3.38, 13.66, 8.44], [6.38, 9.67, 4.75], [1.74, 13.47, 10.26], [8.83, 7.82, 9.03], [9.3, 7.97, 6.54], [6.59, 7.12, 0.74], [3.58, 11.85, 5.21], [10.19, 9.98, 9.0], [14.43, 0.64, 7.09], [1.18, 11.32, 5.85], [7.89, 14.38, 1.63]], "Sb": [[10.8, 12.51, 11.78], [8.17, 12.15, 0.14], [14.29, 0.49, 3.51], [11.11, 4.65, 6.96], [2.4, 6.57, 13.85], [4.06, 9.98, 12.62], [7.46, 3.32, 14.06], [11.62, 11.55, 4.49], [1.89, 13.52, 0.56], [7.16, 11.2, 10.55], [0.31, 4.44, 11.42], [10.77, 4.46, 11.56], [0.41, 4.41, 7.16], [14.36, 11.71, 9.43], [6.12, 7.23, 11.02], [9.61, 13.59, 8.22], [4.83, 0.01, 12.92], [14.26, 3.03, 0.38], [8.15, 1.65, 10.83], [11.16, 6.08, 0.4], [13.28, 8.07, 10.53], [12.65, 4.5, 3.54], [0.5, 9.85, 2.48], [7.31, 2.76, 4.08], [0.29, 1.06, 9.69], [4.3, 8.43, 3.54], [3.48, 6.99, 7.89], [11.37, 8.07, 3.64], [13.8, 10.73, 13.34], [4.69, 3.68, 6.67], [4.36, 4.2, 1.64]], "Se": [[6.02, 2.95, 11.99], [4.61, 11.62, 10.66], [0.68, 9.12, 4.94], [9.0, 3.94, 9.79], [8.98, 1.46, 7.3], [10.7, 12.74, 14.34], [12.35, 9.23, 8.27], [13.56, 2.36, 12.5], [0.39, 3.09, 3.67], [14.07, 6.24, 13.15], [3.62, 7.88, 11.01], [10.75, 0.33, 10.3], [13.32, 13.05, 12.16], [9.47, 1.94, 13.08], [7.6, 13.29, 12.39], [9.97, 10.15, 3.03], [6.08, 1.11, 0.63], [1.13, 10.02, 11.67], [1.74, 10.45, 7.99], [5.19, 9.01, 1.17], [2.58, 1.2, 13.83], [4.97, 5.17, 8.96], [5.22, 5.85, 13.72], [4.26, 1.24, 9.35], [9.15, 5.83, 13.17], [4.66, 2.63, 3.93], [6.61, 8.86, 8.9], [13.13, 6.07, 6.04], [11.78, 9.4, 12.25], [2.64, 4.36, 12.55], [3.43, 10.9, 3.01], [4.37, 12.53, 0.14], [3.32, 5.64, 5.63], [10.37, 13.78, 3.91], [11.03, 3.01, 4.86], [7.19, 4.26, 6.21], [4.72, 10.15, 6.47], [9.31, 10.38, 6.76], [13.61, 0.56, 0.98], [13.16, 8.01, 1.74], [1.07, 6.35, 8.78], [12.78, 3.3, 8.42], [2.19, 0.02, 6.52], [7.15, 7.55, 5.54], [13.16, 13.13, 7.42], [6.7, 9.23, 12.75], [6.61, 13.04, 3.18], [2.33, 2.68, 9.43], [6.08, 5.8, 2.76], [11.36, 6.42, 9.87], [9.71, 6.39, 2.55], [13.43, 11.97, 2.59], [2.29, 14.32, 3.03], [7.11, 13.21, 8.77], [2.23, 5.66, 1.86], [11.68, 3.51, 1.07]]}}, "density": {"method": "The volume that VASP's r²SCAN+rVV10 gave after the learned potential's quench.", "known_error": "It was about 4% under the measured density in 32 chalcogenide glasses and films.", "g_per_cm3": 5.02}, "thermal_conductivity": {"method": "Calculated by the harmonic theory of Allen and Feldman, in r²SCAN+rVV10 without spin, by our plane-wave PAW DFT code. That relaxed the cell's atoms again at its volume, to 0.003 eV/Å, and found its force constants by perturbation theory, at 300 eV and Γ. They were interpolated to 4×4×4 wavevectors, with the long-ranged forces of the Born charges. A mode's diffusivity sums its couplings to the others by the heat flux, and we gave that sum's delta function a Gaussian's standard deviation of 0.35 meV, which is four spacings of the lower half of the modes. The modes have Bose–Einstein statistics, and the structure is frozen at every temperature. Anharmonicity, the long free paths of sound waves, any electrons' heat and a film's interfaces are left out.", "known_error": "It usually reads low, and it failed its check on changes. For about 35 chalcogenide glasses and films at room temperature, it gave a median of about 0.75 of the measured value, and 0.6 to 1.15 for eight in ten. Most bulk selenides read about 0.7, as did Ge₂Sb₂Te₅, the best-measured film, while one laboratory's films and two Te-rich glasses mostly read high. It followed the changes among bulk Ge–Ga–Se glasses, but among like tellurides it did worse than assuming none. Other temperatures are unchecked, and many such glasses soften or crystallise below 600 K.", "cautions": ["Some of these results are doubtful; see the notes after them."], "at_300_k_w_per_m_k": 0.155, "along_x_y_and_z_at_300_k_w_per_m_k": [0.146, 0.152, 0.166], "by_temperature_w_per_m_k": {"100 K": 0.139, "150 K": 0.148, "200 K": 0.152, "250 K": 0.154, "300 K": 0.155, "400 K": 0.156, "500 K": 0.156, "600 K": 0.156}, "notes_on_the_results": {"cautions": ["In this cell, some interpolated modes away from Γ are imaginary, and are left out."]}}, "dielectric_response": {"method": "Perturbation theory in r²SCAN+rVV10 by our DFT code, on one shifted k-point, with the ions' part from the harmonic modes at Γ. One soft mode can dominate that part in a cell.", "known_error": "These weren't checked against measurements, and defect levels in a quenched cell's gap can inflate them. In 99 chalcogenide cells the electronic constant was a median 6% above that of a method in VASP, and the static one 9%. In this cell, the program warned that the k-points may be too few for this response.", "electronic_dielectric_constant": 10.3, "static_dielectric_constant": 25.6, "mean_born_charges_e": {"As": 0.84, "Sb": 3.04, "Se": -1.88}}, "run_times": ["r²SCAN+rVV10 relaxation, perturbation theory with a field and Allen–Feldman sums in our DFT code (100 atoms): 1,040 s on 16 vCPUs (AMD EPYC)."]}